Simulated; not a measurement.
{"material": "MoRh₃ on GaN(0001)", "family": "contacts to nitride semiconductors", "design": {"semiconductor": "GaN", "face": "(0001)", "contact": "MoRh3"}, "name": "MoRh₃ on GaN(0001)", "semiconductor": "GaN", "semiconductor_face": "(0001)", "contact": "MoRh3", "contact_structure": "relaxed from COD 1523677", "contact_space_group": "P6_3/mmc", "spin": "none, so any magnetic order is left out", "terminating_element": null, "segregated_element": null, "method": "Periodic cells of alternating semiconductor and contact, each with two interfaces and its own orientation of the contact, which takes the strain. The learned potential PET-MAD chose each cell's endings and arrangement. Our DFT code then relaxed all but the semiconductor's middle in r²SCAN (PAW, 480 eV). A barrier joins r²SCAN's Fermi level to the bulk's HSE06 band edges through the electrostatic potential in that middle, with spin–orbit coupling in the valence edge. It is the named face's, and the interface energy is the mean of that face's and the opposite one's. The interface energy is against the bulk semiconductor and the strained contact, whose strain energy is the learned potential's, at the chemical potentials given, which are in the middle of any range that is left free, and against the pure element for any added atoms. That with no reservoir has each cell at the potentials that favour it least, of those that the two crystals allow. A relaxation has settled once its forces are under 0.12 eV/Å and the next step promises under 0.03 eV, or once they are under 0.35 eV/Å and two steps have gained under 0.03 eV.", "check_against_measurements": {"summary": "This method failed its comparison with measurements on such contacts. Against published electron barriers of 13 contacts on GaN and AlN, it was 1.16 eV off (root mean square), though studies of n-type and p-type layers differ by more than that among themselves. Within one study, the difference between two contacts was 1.00 eV off, which is worse than the 0.42 eV of predicting none. AlGaN₂, BN, most compounds and interface energies are unchecked. That comparison came before the search was made to favour stoichiometric faces, and a rerun of most of its cases was still worse than predicting none. The calculated gaps of GaN and AlN are 3.15 and 5.61 eV, against a measured 3.43 (Liu et al., MRS Proceedings) and 6.02 (Physical Review B 82, 075208, 2010). So these values are this method's, and aren't known to be a real contact's.", "properties": {}}, "notes": ["with one cell, the barrier is that of the arrangement found, and another search could give a different one", "on this polar face the barrier is rough, as the potential's slope in the semiconductor's middle is followed in a straight line to the face", "every interface is clean and at 0 K; the search lets the outer 3 to 4 Å of each crystal mix, which for a reactive metal can take up most or all of the contact, as that may be only 11 Å thick", "the search is short and can miss the lowest arrangement, and the barriers have no image lowering or band bending", "the k-mesh is shifted to leave out the zone's centre, so states at a band's very edge aren't sampled; a negative barrier means that the Fermi level lies in the band, and its size is rough", "VASP supplied the band edges' small steps from the k-mesh to the true extrema, and the spin–orbit shift", "in choosing the cells, any more or less N than a stoichiometric face has was priced at whichever end of the semiconductor's range of chemical potentials favours it least", "the search could add or remove outer atoms, so the element that meets the contact needn't be the one that usually ends this face"], "electron_barrier_eV": 1.56, "hole_barrier_eV": 1.6, "hse06_band_gap_eV": 3.15, "interface_energy_J_per_m2": 1.38, "interface_energy_with_no_reservoir_J_per_m2": 1.83, "values_are": "means over the cells", "cells_without_a_result": 0, "barrier_standard_error_eV": 0.27, "barrier_standard_error_is": "from the 0.27 eV by which such a contact's cells usually scatter", "chemical_potentials_against_the_elements_eV": {"Ga": -0.65, "N": -0.65, "Mo": -0.52, "Rh": -0.17}, "cells": [{"contact_face": "(0001)", "contact_strains_percent": [1.1, 1.1], "area_angstrom2": 26.4, "formula": "Ga26Mo7N24Rh22", "electron_barrier_eV": 1.56, "hole_barrier_eV": 1.6, "interface_energy_J_per_m2": 1.38, "rough_electron_barrier_at_the_opposite_face_eV": 1.24, "k_mesh": [6, 6, 1], "largest_force_eV_per_angstrom": 0.116, "relaxation_settled": true, "thickest_mixed_layer_angstrom": 0.0, "contact_atoms": 29, "contact_atoms_over_3.6_angstrom_from_the_semiconductors": 21, "structure_from_the_learned_potential": {"lattice_angstrom": [[0.0, 5.523, 0.0], [-4.783, -2.761, 0.0], [0.002, -1.496, 38.08]], "species": ["Rh", "Rh", "Mo", "Rh", "Mo", "Rh", "Rh", "Rh", "Rh", "Ga", "Ga", "N", "N", "N", "Ga", "Ga", "Ga", "N", "N", "N", "Ga", "Ga", "Ga", "N", "N", "N", "Ga", "Ga", "Ga", "N", "N", "N", "Ga", "Ga", "Ga", "N", "N", "N", "Ga", "Ga", "Ga", "N", "N", "N", "Ga", "Ga", "Ga", "N", "N", "N", "Ga", "Ga", "Ga", "N", "N", "N", "Ga", "Ga", "Ga", "Mo", "Rh", "Rh", "Rh", "Rh", "Rh", "Rh", "Mo", "Mo", "Rh", "Rh", "Rh", "Mo", "Rh", "Rh", "Rh", "Mo", "Rh", "Rh", "Rh"], "cartesian_positions_angstrom": [[-0.845, 0.091, -14.226], [-0.784, 2.857, -14.201], [-3.188, 1.539, -14.184], [-3.177, -1.267, -14.197], [-4.745, -1.367, -12.15], [-4.763, 1.586, -12.039], [-2.422, 0.161, -11.984], [-2.325, 2.936, -11.964], [-0.013, 2.484, -10.069], [-3.109, 1.665, -10.043], [-1.66, 4.446, -10.01], [-3.176, 1.836, -8.113], [-1.601, -0.923, -8.088], [-4.78, -0.928, -8.068], [-4.776, -2.752, -7.488], [-1.584, 2.744, -7.444], [-3.197, -0.01, -7.442], [-3.184, 0.004, -5.5], [0.003, -0.004, -5.527], [-1.598, 2.763, -5.501], [0.001, 1.838, -4.869], [-1.589, -0.918, -4.865], [-3.191, 1.844, -4.862], [0.0, 1.841, -2.917], [-1.594, -0.92, -2.917], [-3.188, 1.841, -2.917], [-3.188, 0.0, -2.277], [0.0, 0.0, -2.277], [-1.594, 2.761, -2.277], [-3.188, 0.0, -0.32], [0.0, 0.0, -0.32], [-1.594, 2.761, -0.32], [0.0, 1.841, 0.32], [-1.594, -0.92, 0.32], [-3.188, 1.841, 0.32], [0.0, 1.841, 2.277], [-1.594, -0.92, 2.277], [-3.188, 1.841, 2.277], [-3.188, 0.0, 2.917], [0.0, 0.0, 2.917], [-1.594, 2.761, 2.917], [-3.19, -0.001, 4.876], [-0.001, -0.001, 4.869], [-1.596, 2.761, 4.872], [-0.003, 1.837, 5.506], [-1.591, -0.921, 5.506], [-3.191, 1.844, 5.506], [-3.195, 1.848, 7.464], [-0.007, 1.832, 7.463], [-1.588, 4.601, 7.464], [-3.191, -0.0, 8.069], [-1.597, 2.761, 8.094], [-0.002, -0.0, 8.115], [-3.193, -0.002, 9.998], [-1.599, 2.759, 10.05], [-0.004, 5.52, 10.119], [-1.63, -0.916, 10.733], [-3.183, 1.807, 10.734], [-4.764, -0.898, 10.734], [-0.008, -0.002, 13.156], [-2.379, 1.36, 13.104], [-4.782, 0.018, 13.105], [-2.417, -1.387, 13.104], [-3.208, 2.745, 15.242], [-0.785, 1.378, 15.244], [-0.811, 4.156, 15.242], [-3.196, 0.0, 15.176], [-4.792, -2.76, 17.416], [-2.393, 1.37, 17.399], [-2.409, -1.377, 17.399], [-4.782, 0.01, 17.401], [-3.197, 0.006, 19.551], [-0.808, 4.144, 19.56], [-0.799, 1.38, 19.561], [-3.199, 2.759, 19.557], [-4.788, -2.766, 21.714], [-2.397, 1.378, 21.716], [-2.417, -1.364, 21.712], [-4.779, 0.003, 21.719]]}, "structure_relaxed_in_r2scan": {"lattice_angstrom": [[0.0, 5.523, 0.0], [-4.783, -2.761, 0.0], [-0.027, -1.513, 38.029]], "species": ["Rh", "Rh", "Mo", "Rh", "Mo", "Rh", "Rh", "Rh", "Rh", "Ga", "Ga", "N", "N", "N", "Ga", "Ga", "Ga", "N", "N", "N", "Ga", "Ga", "Ga", "N", "N", "N", "Ga", "Ga", "Ga", "N", "N", "N", "Ga", "Ga", "Ga", "N", "N", "N", "Ga", "Ga", "Ga", "N", "N", "N", "Ga", "Ga", "Ga", "N", "N", "N", "Ga", "Ga", "Ga", "N", "N", "N", "Ga", "Ga", "Ga", "Mo", "Rh", "Rh", "Rh", "Rh", "Rh", "Rh", "Mo", "Mo", "Rh", "Rh", "Rh", "Mo", "Rh", "Rh", "Rh", "Mo", "Rh", "Rh", "Rh"], "cartesian_positions_angstrom": [[-0.794, 0.132, -14.213], [-0.748, 2.875, -14.194], [-3.16, 1.563, -14.154], [-3.161, -1.241, -14.191], [-4.723, -1.321, -12.12], [-4.743, 1.627, -12.034], [-2.378, 0.196, -12.015], [-2.338, 2.969, -11.979], [-0.04, 2.476, -10.085], [-3.089, 1.651, -10.045], [-1.684, 4.454, -10.014], [-3.183, 1.829, -8.114], [-1.607, -0.928, -8.096], [-4.784, -0.928, -8.061], [-4.782, -2.755, -7.494], [-1.588, 2.737, -7.449], [-3.205, -0.018, -7.442], [-3.186, -0.001, -5.496], [-0.0, -0.009, -5.527], [-1.6, 2.759, -5.5], [-0.002, 1.832, -4.872], [-1.59, -0.922, -4.867], [-3.194, 1.84, -4.865], [0.0, 1.841, -2.917], [-1.594, -0.92, -2.917], [-3.188, 1.841, -2.917], [-3.188, 0.0, -2.277], [0.0, 0.0, -2.277], [-1.594, 2.761, -2.277], [-3.188, 0.0, -0.32], [0.0, 0.0, -0.32], [-1.594, 2.761, -0.32], [0.0, 1.841, 0.32], [-1.594, -0.92, 0.32], [-3.188, 1.841, 0.32], [0.0, 1.841, 2.277], [-1.594, -0.92, 2.277], [-3.188, 1.841, 2.277], [-3.188, 0.0, 2.917], [0.0, 0.0, 2.917], [-1.594, 2.761, 2.917], [-3.19, 0.0, 4.875], [-0.002, 0.0, 4.863], [-1.596, 2.762, 4.871], [-0.004, 1.835, 5.509], [-1.59, -0.919, 5.509], [-3.195, 1.846, 5.509], [-3.202, 1.851, 7.462], [-0.007, 1.828, 7.462], [-1.584, 4.606, 7.462], [-3.192, 0.0, 8.075], [-1.598, 2.761, 8.094], [-0.004, 0.0, 8.136], [-3.194, 0.0, 9.993], [-1.599, 2.762, 10.032], [-0.005, 5.523, 10.153], [-1.648, -0.93, 10.738], [-3.161, 1.804, 10.741], [-4.772, -0.873, 10.743], [-0.015, -0.006, 13.104], [-2.406, 1.384, 13.123], [-4.778, -0.008, 13.128], [-2.382, -1.367, 13.128], [-3.204, 2.757, 15.25], [-0.793, 1.371, 15.253], [-0.795, 4.155, 15.252], [-3.189, 0.002, 15.163], [-4.79, -2.761, 17.382], [-2.396, 1.38, 17.401], [-2.398, -1.375, 17.392], [-4.784, 0.009, 17.398], [-3.191, 0.008, 19.531], [-0.807, 4.148, 19.54], [-0.801, 1.389, 19.542], [-3.188, 2.769, 19.54], [-4.785, -2.763, 21.686], [-2.394, 1.381, 21.681], [-2.399, -1.37, 21.691], [-4.78, 0.009, 21.687]]}}], "notes_on_the_results": {"notes": ["the search could add or remove atoms at the chemical potentials given, as if from a reservoir, and the interface energy includes what that gained; had the two crystals been their only source, with pure elements left over, the same cells would give 1.83 J/m², or less if those elements reacted in turn"]}, "run_times": ["structure search with the learned potential PET-MAD (79 atoms): 499 s on 16 vCPUs (AMD EPYC).", "r²SCAN relaxation in our DFT code (79 atoms): 150 s on 16 vCPUs (AMD EPYC).", "r²SCAN single point in our DFT code (79 atoms): 264 s on 16 vCPUs (AMD EPYC)."]}